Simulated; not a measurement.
{"formula": "K2TcF6", "space_group": "P-3m1", "property": "lattice thermal conductivity", "of": {"temperature_K": 300}, "method": {"name": "the phonons' Boltzmann equation with three-phonon, four-phonon and isotope scattering but none by spins, and wave-like tunnelling between branches, on forces from r²SCAN", "program": "The DFT code, phono3py 4.13 and FourPhonon 1.3, with our own scripts for the force constants", "known_error": "In our tests near 300 K, some in PBEsol, crystals that were too anharmonic for this method or had imaginary modes came out at 0.3 to 4 times the measured value."}, "notes": ["Tc is taken as one isotope, and the defects that radioactive decay leaves in a real crystal, which lower its conductivity, are left out.", "Wavevectors q are in the reciprocal axes of the conventional cell.", "The remaining notes are on the crystal's structure and ground state.", "r²SCAN can choose the wrong magnetic order, or give one to a crystal that really has none."], "caution": "Some of these results are doubtful; see the notes after them.", "structure": {"cell": {"a": 5.792, "c": 4.582}, "sites": [["K", "2d", "1/3", "2/3", 0.2934], ["Tc", "1a", 0, 0, 0], ["F", "6i", 0.1625, 0.8375, 0.7696]], "relaxed_in": "r²SCAN", "starting_structure": "a measured one from the Crystallography Open Database"}, "values": {"conductivity_W_per_m_K": null}, "ground_state": {"method": "r²SCAN", "program": "dft", "energy_above_hull_meV_per_atom": 0, "magnetic_order": "antiferromagnetic"}, "notes_on_the_results": {"notes": ["The conductivity isn't settled, since at 300 K the calculated widths of its phonons are on average 9.4% of their frequencies, and we trust this perturbation theory only up to 8%. Without four-phonon scattering, whose calculated rates are unsure once they are so high, the mean width would be 4.3%. The fitted force constants give no imaginary phonon.", "The solution itself came to 0.87 W/(m K), as a mean over directions. That and the figures below may be far off, and count as no values. In our tests, crystals that were too anharmonic mostly came out at 0.4 to 0.9 times their measured conductivities, but CuI at 4 times. The force constants were fitted to the forces in 52 randomly displaced supercells, with Born charges found by perturbation theory with PBEsol+U, on the crystal as relaxed in that, with a U of 3.5 eV on Tc.", "By direction, the solution came to 0.86 W/(m K) in the plane of a and b, and 0.89 along c.", "The forces are those of the antiferromagnetic state that was calculated, at 0 K. Its spins then have less symmetry than the crystal, so the fit averages the force constants over their domains, and misses the harmonic forces by 0.5%. Heat that the spins carry is left out, and so is their scattering of phonons. That scattering would lower the lattice's part, above all where the spins are disordered. In our test at 300 K, MnF₂, MnO and MnTe, and NiO and Fe₂O₃ with a U, came out at 0.7 to 1.4 times their measured conductivities, but Cr₂O₃ at 3.4 times.", "The heat capacity is 2.41 MJ/(m³ K). In displacements as large as classical thermal motion's, the cubic forces are 20% of the harmonic ones. The strongest bonds set that figure, which says little of a loosely held atom. Over all the modes, most of which carry little heat, the phonons' widths are on average 9.4% of their frequencies, and would be 4.3% without four-phonon scattering. Four-phonon collisions make 34% of the scattering of those that carry the heat.", "Half of the heat is carried by phonons below 57 cm⁻¹, and nine tenths below 543, in a spectrum that reaches 632 and whose widest gap runs from 291 to 515. Half is carried by free paths of over 2.7 nm, in modes that hold 2.5% of the heat capacity. Half is carried by phonons that are faster than 1.9 km/s, and half by those that live longer than 1.4 ps. These medians follow whichever modes still carry the heat, so more scattering can raise them.", "By frequency, in steps of 100 cm⁻¹ from zero, the shares of the heat are 73, 7, 8, 0, 0 and 10%, with 2% above 600. By branch, counted from the lowest at each wavevector, the first 6 carry 19, 29, 15, 8, 1 and 1%, and the other 21 together 27%.", "These are the 8 modes with the largest shares of the heat on this mesh of 1,053 wavevectors, each with its number of equivalent wavevectors, its frequency, speed and lifetime, and their joint share: branch 3 at q = (1/9, 0, 0), ×6, 31 cm⁻¹, 4.0 km/s, 5.2 ps, 4.7%; branch 2 at q = (1/9, 0, 0), ×6, 17 cm⁻¹, 2.3 km/s, 12 ps, 3.3%; branch 3 at q = (0, 1/9, 1/13), ×6, 36 cm⁻¹, 3.8 km/s, 4.0 ps, 2.5%; branch 3 at q = (0, 0, 1/13), ×2, 21 cm⁻¹, 3.6 km/s, 11 ps, 2.1%; branch 3 at q = (1/9, 0, 1/13), ×6, 35 cm⁻¹, 3.6 km/s, 3.6 ps, 2.1%; branch 2 at q = (0, 1/9, 1/13), ×6, 20 cm⁻¹, 2.1 km/s, 7.8 ps, 1.6%; branch 1 at q = (1/9, 0, 1/13), ×6, 20 cm⁻¹, 2.2 km/s, 7.3 ps, 1.5%; branch 4 at q = (2/9, 1/9, 0), ×12, 74 cm⁻¹, 3.0 km/s, 2.6 ps, 1.5%. The modes nearest Γ also stand for the longer waves that the mesh misses, so their shares, and those of the lowest frequencies, depend on the mesh. The four-phonon rates are sampled at random, so the lifetime and share of a mode that is scattered mostly that way can be far off.", "It would be 68% higher without four-phonon scattering, the same with one isotope of each element, and 1% higher by relaxation times. Tunnelling between modes gives 28% of it, or 0.24 W/(m K), which is left out of the shares of the heat above. Our own correction for the longest sound waves, which phono3py's mesh samples poorly, gives 7% of the conductivity. In grains of 100 nm, whose walls scatter every phonon, it is 0.83 W/(m K), or 95% as much. That includes 0.24 W/(m K) of tunnelling, which was calculated again with the walls' scattering added to the modes' widths. Of the heat in those grains, tunnelling aside, half is carried below 60 cm⁻¹ and nine tenths below 547, and the lowest three branches carry 61%. With tunnelling, the conductivity within such a grain is 0.82 W/(m K) along a, 0.82 along b and 0.85 along c. Tunnelling isn't calculated again for the mean values without four-phonon scattering and with one isotope of each element, but is held at 0.24 W/(m K).", "By the fitted force constants, the lowest optical mode at Γ is 39 cm⁻¹, moving the atoms mostly perpendicular to c, with 100% of its kinetic energy on F; and the lowest mode of the waves that double the cell, at M, is 47 cm⁻¹, moving the atoms mostly along c, with 52% of its kinetic energy on F and 44% on Tc. Under 40 cm⁻¹ the fit can be off by tens of cm⁻¹, and can hide a weak instability. A mode can be low because its atoms are heavy, so these shares needn't show which atom is held most loosely.", "At 300 K its phonons are strongly damped. Heat then also shifts their frequencies, which is left out, and can change the value by a third or more.", "A separate calculation of its harmonic spectrum, by frozen waves, found no imaginary mode at its own wavevectors.", "The remaining notes are on the crystal's structure and ground state.", "Without a U, the gap in r²SCAN of a compound with moments on an open d shell can be several times too narrow."]}, "run_times": {"this_property": ["Drawing of randomly displaced supercells: 1 s on 4 vCPUs (AMD EPYC).", "r²SCAN single point, 56 runs (spin-polarised): from 12 s (54 atoms, 6 k-points) to 73 s (90 atoms, 2×2×2 k-mesh) on 16 vCPUs (AMD EPYC), summing to 27 min.", "PBEsol+U single point (18 atoms, 36 k-points, spin-polarised): 10 s on 4 vCPUs (AMD EPYC).", "PBEsol+U single point (18 atoms, 160 k-points, spin-polarised): 24 s on 16 vCPUs (AMD EPYC).", "PBEsol+U relaxation (18 atoms, 36 k-points, spin-polarised, 5 steps): 9 s on 16 vCPUs (AMD EPYC).", "PBEsol+U single point with band energies, 2 runs (18 atoms, 160 k-points, spin-polarised): 22 s (bands at 42 k-points) and 23 s (bands at 84 k-points) on 16 vCPUs (AMD EPYC).", "PBEsol+U DFPT permittivity and Born charges with their ground state (18 atoms, 36 k-points, spin-polarised): 78 s on 16 vCPUs (AMD EPYC).", "phono3py and FourPhonon, phonon Boltzmann transport with three-phonon scattering and randomly sampled four-phonon processes, after a fit of force constants to given forces (9 atoms, 1,053 three-phonon q-points): 4.4 min on 16 vCPUs (Intel Xeon).", "Together these used 9.1 vCPU-hours."]}}